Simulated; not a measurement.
{"formula": "C18H12Lu2O14", "space_group": "P-1", "property": "point defect", "of": {"defect": "F on O's site", "site": ["O", "2i", 0.3583, 0.5502, 0.3346]}, "method": {"name": "r²SCAN+rVV10 supercell at one k-point, searched from several starting structures in PBEsol, relaxed in VASP, given its energies by single points in our DFT code, corrected for its size, and set against HSE06's band edges", "program": "VASP 6.6.1 for the supercells' structures, with our DFT code for their energies, our DFT code for the band edges and the permittivity, and pydefect 0.10.1 for the correction", "known_error": "Twenty donors' levels were 0.15 eV from measured ones on average, but the seven deeper than 0.1 eV were 0.4 off and the worst 1.4; formation energies were 0.5 eV off for Schottky and Frenkel pairs, nearly all in halides, and a like calculation of neutral oxygen vacancies was 0.8 eV off. All those tests but the oxygen vacancies' had VASP's energies for the supercells, and not our DFT code's. The cells weren't relaxed again in our DFT code, which would usually change the energies only slightly."}, "notes": ["The remaining notes are on the crystal's structure and ground state.", "The gap in r²SCAN+rVV10 is typically 20 to 30% too narrow, by our tests."], "caution": "Some of these results are doubtful; see the notes after them.", "structure": {"cell": {"a": 6.957, "b": 7.426, "c": 10.077, "alpha": 74.88, "beta": 71.67, "gamma": 87.99}, "sites": [["Lu", "2i", 0.1886, 0.2836, 0.4863], ["H", "2i", 0.228, 0.4101, 0.1489], ["H", "2i", 0.182, 0.8046, 0.0889], ["H", "2i", 0.3398, 0.3887, 0.8959], ["H", "2i", 0.276, 0.6606, 0.332], ["H", "2i", 0.4314, 0.8085, 0.8497], ["H", "2i", 0.4937, 0.5859, 0.333], ["C", "2i", 0.0639, 0.4905, 0.8565], ["C", "2i", 0.126, 0.4659, 0.7077], ["C", "2i", 0.1281, 0.4477, 0.0839], ["C", "2i", 0.1913, 0.4373, 0.9415], ["C", "2i", 0.212, 0.9886, 0.2794], ["C", "2i", 0.3222, 0.8888, 0.0496], ["C", "2i", 0.3602, 0.997, 0.1339], ["C", "2i", 0.4176, 0.9285, 0.5575], ["C", "2i", 0.4613, 0.8909, 0.9161], ["O", "2i", 0.0317, 0.5374, 0.6193], ["O", "2i", 0.1117, 0.8344, 0.3485], ["O", "2i", 0.198, 0.1291, 0.3273], ["O", "2i", 0.2471, 0.9887, 0.6062], ["O", "2i", 0.2672, 0.357, 0.6723], ["O", "2i", 0.3583, 0.5502, 0.3346], ["O", "2i", 0.4707, 0.7638, 0.5921]], "relaxed_in": "r²SCAN+rVV10", "starting_structure": "a measured one from the Crystallography Open Database"}, "values": {"host_band_gap_eV": 4.33, "stable_charges": null, "transition_levels": [{"charges": "+1/0", "above_valence_band_eV": null, "below_conduction_band_eV": null}], "formation_energy_with_fermi_level_at_valence_band_top_eV": {"+1": -1.12, "0": null}, "formation_energy_with_fermi_level_in_mid_gap_eV": 1.04, "growth_for_these_energies": {"chemical_potentials_from_elements_at_0_K_eV": {"F": -3.42, "O": -2.08}, "in_equilibrium_with": ["the phases into which the crystal would decompose, in its place", "elemental C", "solid CO₂ from the Materials Project", "solid H₂O from the Materials Project", "solid Lu(CO₃)(OH) (structure by analogy)", "solid LuF₃ (structure by analogy)"]}}, "ground_state": {"method": "r²SCAN+rVV10", "program": "our DFT code", "energy_above_hull_meV_per_atom": 130, "magnetic_order": "none"}, "notes_on_the_results": {"notes": ["Charges from +1 to −1 were calculated, in a supercell of 92 atoms whose images lie 10.0 Å apart. There, at one mean-value k-point, away from Γ, VASP relaxed 13 defect structures with PBEsol, and then, with r²SCAN+rVV10, the best at each charge that the defect held. A relaxation stops, often at its first step in the second functional, once it is predicted to gain under 4 meV more in the first or 8 meV in the second, and that gain is counted. One that runs out of steps may have up to 50 meV left. The size correction (after Kumagai and Oba) uses a static permittivity of 4.1 to 5.9 by axis. Of three sites it is on the one that is lowest at a charge of +1, by 0.95 and 1.12 eV in PBEsol. Its other charges were started only there, and on another site its levels may differ. Of the seven sites that O has, only three were calculated.", "Aligned by the mean electrostatic potential, HSE06's valence-band top lies 0.66 eV below r²SCAN+rVV10's, and its conduction-band bottom 0.38 eV above r²SCAN+rVV10's, whose gap is 3.29 eV with the supercell's settings. Unless it is said below, a deep level stays put while those edges move, so its depth changes by that edge's shift.", "The formation energies and levels are from single points in our DFT code with r²SCAN+rVV10, at the same k-point, on the structures that VASP relaxed: the perfect cell's and the defect's at charges of +1, 0 and −1. The elements' energies are our DFT code's too, as the chemical potentials are. The structures, the spins, the orbitals that decide which states count and the trapped electron's binding are VASP's. So are r²SCAN's own gap and band edges above.", "The level (+1/0) isn't settled: at a charge of 0, the search for a trapped electron found only one that has at most a quarter of its orbital on any one atom, and whose depth this method can't give. Such a carrier can still be a small polaron that one atom shares with its neighbours. By r²SCAN or r²SCAN+rVV10, with the self-interaction taken out, most that we examined had over two thirds of their orbital on seven atoms.", "At a charge of +1, it has 2 H at 1.36 to 1.42 Å, where O had 2 H at 0.98 Å. At a charge of −1, it has 3 H at 2.04 to 2.46 Å and 1 Lu at 2.05 Å, where O had 2 H at 0.98 Å (of which 1 H is now 2.58 Å away), and lies 0.8 Å off the site, and 2 H atoms have moved 1.3 to 1.4 Å off their sites.", "By these energies the crystal can't form from H₂ and O₂ at 1000 K and 1 bar (−0.71 eV for H and −1.10 eV for O), so, of the growths that its competing phases allow, the one that needs the least of those gases is taken, whether or not it is the best. These energies put the crystal 130 meV per atom above its competing phases of other formulas, so it is taken as level with them, which narrows the chemical potentials' range or fixes them.", "At a charge of +1 at least one starting structure didn't settle, or rearranged the whole cell, and is left out.", "These further numbers aren't settled. A state at a charge of 0 isn't counted, since a carrier might trap itself more deeply. If it is counted, then by r²SCAN+rVV10's own states, at +1, 0 and −1, (+1/0) lies 1.09 eV below the conduction-band bottom, and (0/−1) lies 1.01 eV below the conduction-band bottom. At a charge of 0 the search for a trapped electron found one that is bound by 1.60 eV, but only 21% of it lies on its leading atom. The distortion that traps the electron costs 0.63 eV, so that its light would peak at 2.09 eV.", "At a charge of −1, but for the move of the conduction-band bottom to HSE06's, electrons are bound hardly more deeply than in the perfect crystal, if at all, and may lie on the host. So that charge isn't counted. Whether a charge more negative than 0 is stable isn't known, since that turns on an energy that this method can't give.", "These numbers aren't settled, and are only for information. The charges that came out stable are +1 and −1. With the Fermi level at the valence-band top, the formation energy came out at 2.95 eV or less at a charge of 0 and 5.43 eV at −1. A bound isn't a run's energy, but that of the next charge with a weakly bound carrier added. Counted from the valence-band top, the runs put the level (+1/−1) at 3.28 eV.", "With the Fermi level less than 1.12 eV above the valence-band top its energy is below zero, so it would form until it had pushed the Fermi level back. No growth is in equilibrium with so unstable a crystal. Its own atoms' chemical potentials are on average 0.13 eV higher than those that are used, and one element's may be many times that, which would shift the formation energies, but not the levels. The supercell's shape and volume were held, and the strain around this F reaches its images, so the formation energies may be too high or too low.", "Only the nearest neighbours are listed, so longer bonds may be left out. HSE06 often makes so wide a gap too narrow, by a few tenths of an eV or, in the widest, by over 2 eV, so levels may lie further from one edge or both than is given, and one just inside the true gap may be missed. The edges' error also passes into the formation energies of charged states, and of those with a shallow or localised carrier."]}, "run_times": {"this_property": ["Our DFT code, r²SCAN single point, 2 runs (46 atoms): 8 s (24 k-points) and 24 s (100 k-points) on 16 vCPUs (AMD EPYC).", "Our DFT code, r²SCAN single point with band energies, 3 runs (46 atoms, 24 k-points): from 16 s (bands at 15 k-points) to 28 s (bands at 108 k-points) on 16 vCPUs, summing to 61 s.", "Our DFT code, HSE06 single point with band energies (46 atoms, 12 k-points, bands at 3 k-points): 2.6 min on 16 vCPUs (AMD EPYC).", "Our DFT code, r²SCAN single point with band energies (46 atoms, 48 k-points, bands at 4 k-points): 8 s on 16 vCPUs (AMD EPYC).", "Our DFT code, r²SCAN DFPT Γ-point phonons, permittivity and Born charges with their ground state (46 atoms, 24 k-points, further k-points of its own for the field's response): 4.3 min on 16 vCPUs (Intel Xeon).", "pydefect, finite-size charge corrections, 19 runs: 1 to 5 s each on 4 vCPUs, summing to 46 s.", "Our DFT code, r²SCAN+rVV10 single point, 4 runs (92 atoms, 1 k-point): from 21 s to 66 s (spin-polarised) on 4 vCPUs (Intel Xeon), summing to 2.8 min.", "Our DFT code, r²SCAN+rVV10 single point with band energies (46 atoms, 48 k-points, bands at 4 k-points): 91 s on 4 vCPUs (Intel Xeon).", "Its runs, timed or not, include those on the perfect crystal, and any on an element, but not those behind its hull of competing phases."]}}